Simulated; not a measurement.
{"formula": "BaSr3Ca2Mo2O12", "space_group": "R3m", "property": "Seebeck coefficient against doping and temperature", "of": {"carriers": "electrons"}, "method": {"name": "Boltzmann equation at a constant relaxation time, on r²SCAN's bands with spin–orbit coupling", "program": "The DFT code and BoltzTraP2 26.3.1", "known_error": "In our only tests with gaps over 1 eV in r²SCAN, on three oxides and TiCoSb, whose gaps reach 2.2 eV, it fell short of all 14 measured coefficients, typically by a third. Our checks add no k-points between the lines that a note describes, so a value can occasionally be off by several times what they show, above all where many bands cross near an edge, as in a supercell."}, "notes": ["Each mass is that of one parabolic band with as many electrons and the same conductivity or Seebeck coefficient.", "The values without an axis are for grains of all orientations side by side.", "While one sign of carrier conducts, the coefficient depends on how the relaxation time changes with energy, and not on its length. The second set of values has scattering in proportion to the density of states, which in doped crystals missed measurements by more, nearly always falling short, and sometimes had the wrong sign.", "The highest power factor is sought among the dopings of 10¹⁷ to 10²¹ per cm³ that give the coefficient the carriers' own sign, and leave the Fermi level within 0.5 eV of the gap.", "Doping only moves the Fermi level in the static crystal's bands, which is crude at 10²¹ per cm³. Phonon drag and polarons are left out, and whether the crystal can be so doped or so heated isn't calculated.", "The remaining notes are on the crystal's structure and ground state.", "The gap in r²SCAN is typically 20 to 30% too narrow, by our tests."], "values": {"net_doping_per_cm3": [1e+18, 1e+19, 1e+20, 1e+21], "seebeck_coefficient_microvolt_per_K": {"300 K": [-621, -423, -232, -84], "600 K": [-713, -514, -318, -136], "900 K": [-758, -560, -363, -171]}, "seebeck_coefficient_with_scattering_by_density_of_states_microvolt_per_K": {"300 K": [-569, -372, -182, -46], "600 K": [-656, -458, -262, -87], "900 K": [-705, -506, -309, -122]}, "seebeck_coefficient_by_axis_microvolt_per_K": {"a": {"300 K": [-620, -423, -231, -85], "600 K": [-713, -515, -318, -137], "900 K": [-759, -561, -364, -172]}, "c": {"300 K": [-621, -424, -232, -82], "600 K": [-712, -514, -318, -136], "900 K": [-757, -558, -361, -169]}}, "conductivity_over_relaxation_time_1e18_per_ohm_m_s": {"300 K": [0.028, 0.28, 2.7, 25], "600 K": [0.025, 0.25, 2.4, 22], "900 K": [0.021, 0.21, 2.1, 19]}, "conductivity_over_relaxation_time_by_axis_1e18_per_ohm_m_s": {"a": {"300 K": [0.028, 0.28, 2.8, 25], "600 K": [0.025, 0.25, 2.5, 22], "900 K": [0.021, 0.21, 2.1, 19]}, "c": {"300 K": [0.027, 0.27, 2.7, 24], "600 K": [0.024, 0.24, 2.4, 22], "900 K": [0.021, 0.21, 2.0, 18]}}, "fermi_level_above_the_conduction_band_bottom_eV": {"300 K": [-0.12, -0.06, 0.0, 0.12], "600 K": [-0.3, -0.18, -0.06, 0.1], "900 K": [-0.51, -0.33, -0.15, 0.06]}, "conductivity_mass_in_electron_masses": {"300 K": [1.0, 1.0, 1.0, 1.1], "600 K": [1.1, 1.1, 1.2, 1.3], "900 K": [1.3, 1.3, 1.3, 1.5]}, "seebeck_mass_in_electron_masses": {"300 K": [2.7, 2.7, 2.7, 2.9], "600 K": [2.7, 2.7, 2.7, 2.7], "900 K": [2.6, 2.6, 2.6, 2.5]}, "highest_power_factor_over_relaxation_time_1e10_W_per_m_K2_s": {"300 K": 19, "600 K": 42, "900 K": 56}, "doping_at_that_power_factor_per_cm3": {"300 K": 5e+20, "600 K": 7e+20, "900 K": 9e+20}, "seebeck_coefficient_at_that_power_factor_microvolt_per_K": {"300 K": -122, "600 K": -162, "900 K": -177}, "gap_of_these_bands_eV": 2.47}, "structure": {"cell": {"a": 5.842, "c": 28.94}, "sites": [["Ba", "3a", 0, 0, -0.0011], ["Sr", "3a", 0, 0, 0.2416], ["Sr", "3a", 0, 0, 0.4948], ["Sr", "3a", 0, 0, 0.7472], ["Ca", "3a", 0, 0, 0.1242], ["Ca", "3a", 0, 0, 0.6242], ["Mo", "3a", 0, 0, 0.3753], ["Mo", "3a", 0, 0, 0.8747], ["O", "9b", 0.1568, 0.8432, 0.3394], ["O", "9b", 0.1559, 0.8441, 0.8376], ["O", "9b", 0.1798, 0.8202, 0.58], ["O", "9b", 0.1822, 0.8178, 0.0823]], "relaxed_in": "r²SCAN", "starting_structure": "a calculated one from the Materials Project"}, "ground_state": {"method": "r²SCAN", "program": "dft", "energy_above_hull_meV_per_atom": 52, "magnetic_order": "none"}, "notes_on_the_results": {"notes": ["The bands have a gap of 2.47 eV, against a gap of 2.47 eV without spin–orbit coupling.", "Within 0.3 eV of their bottom, the conduction bands have minima at the zone-boundary point k = (0, 0.5, 1) (3 valleys), at Γ (one valley, 0.22 eV higher) and at a point near k = (0.14, 0.14, 1.5) (6 valleys, in one spin–orbit branch, 0.29 eV higher). Here k is in the reciprocal axes of the conventional cell. Valleys with a barrier of under 15 meV between them count as one. Where the coupling parts the spins, a valley that is named for a point may lie beside it. Where two bands cross, the interpolation can make the crossing look like a valley.", "The sums count the calculated bands' states within 1.2 eV of the band edges, with BoltzTraP2's limit on the Fermi function's argument (fd._FD_XMAX) set to 60. For the second set, our script finds the mean squared velocity at each energy in bins of 0.005 meV, on up to eight randomly shifted k-meshes.", "BoltzTraP2 interpolated the bands from 319 k-points that symmetry leaves distinct, and misses further points near the edges by about 1 meV. The crystal's lattice planes lie up to 9.6 Å apart, so each k-point near a band edge was put on a line of 16 across the zone, at right angles to those planes. As a check, the sums were repeated with lines of half as many, and with a Fourier series that is smoother from one line to the next, each time with other random shifts. That changes the given tables of Seebeck coefficients and conductivities by 2% or less, with a coefficient's size taken as at least 86 μV/K and at most 500."]}, "run_times": {"this_property": ["r²SCAN+SOC single point with band energies, 2 runs (20 atoms, 32 k-points): 49 s (bands at 28 k-points) and 2.5 min (bands at 132 k-points) on 16 vCPUs (Intel Xeon).", "r²SCAN+SOC single point with band energies (20 atoms, 32 k-points, bands at 201 k-points): 3.1 min on 16 vCPUs (Intel Xeon).", "BoltzTraP2, band interpolation and Boltzmann transport, 3 runs (20 atoms, 42 bands): from 33 s to 48 s (both of those: 319 irreducible k-points) on 4 vCPUs (Intel Xeon), summing to 2.1 min.", "BoltzTraP2, band interpolation and search for valleys (20 atoms, 42 bands, 124 irreducible k-points): 2 s on 4 vCPUs (Intel Xeon).", "Together these used 1.9 vCPU-hours."]}}